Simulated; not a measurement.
{"formula": "CaPd", "space_group": "Pm-3m", "property": "barrier to an atom's migration", "of": {"atom": "Ca", "mechanism": "interstitial", "path": "the easiest"}, "method": {"name": "r²SCAN in a supercell, on paths from nudged elastic bands in the learned potential PET-MAD", "program": "The DFT code, with UPET 0.3.1 and ASE 3.30 for the paths", "known_error": ""}, "notes": ["The barrier is the least energy, above the lowest form of one isolated interstitial, at which the hops that were found join into an endless path. The energy to make the interstitial, its binding to other defects, and zero-point motion are left out.", "The supercell has 54 atoms and repeats every 10.5 Å, with the crystal's lattice held. The interstitial is neutral, since the crystal is a metal.", "The potential's own figures, the hops' lengths, the neighbours at the saddle and the size corrections come from structures that the learned potential PET-MAD relaxed and DFT didn't. The potential was trained on r²SCAN.", "Each energy has its own size correction, for the strain between the defect and its periodic copies, which the potential finds in a cell of 216 atoms.", "The limiting hop is that of DFT's path, and needn't be the one that sets the potential's own barrier.", "The search follows a limited number of forms and hops, and can miss a lower path.", "Fixed settings of the search for hops, unless a run says otherwise: BFGS relaxes the defect's forms to 0.015 eV/Å or for 150 steps, whichever comes first. Each hop is first relaxed halfway along, in up to 5 of the roomiest ways past the atoms in between. Only hops that may bear on a barrier, and a few more, get a band, by one of those ways. Another way gets one only if its middle lies below that band's top, so a lower way can be missed. A band starts with 5 to 9 images between its ends, and has springs of 1 eV/Å² and the improved tangent. FIRE moves it to 0.3 eV/Å or for 25 steps, and then, with its top image climbing and looser limits for the others, to 0.04 eV/Å or for 80 steps. A band that passes a resting place is split there. A top image that hasn't settled is then moved on its own, by BFGS. A hop is given up if its ends relax to other places, if over 0.12 eV/Å is left on its top image, or if an atom jumps over 2.2 Å between images. In a larger cell BFGS relaxes each form and saddle to 0.01 eV/Å or for 110 steps, with a saddle kept from moving along its unstable mode, or along its band if none is found. It counts as lost there if its fastest atom's distance to one of its 4 nearest neighbours changes by over 0.3 Å. Any band still running 120 minutes into the search is stopped, and so is any relaxation at 180 minutes.", "Fixed settings of the denser bands in PET-MAD: up to 12 hops that still have no saddle, and may decide the easiest path or the barrier that was asked for, get such bands from two starts, and keep the lower. Those have 7 to 35 images between their ends, whatever number the run has set, and springs of 5 eV/Å². FIRE moves them whole for up to 250 steps, and only then do their top images climb, by BFGS. They are given up 220 minutes into the search, and in this potential the search's other two limits on time are 180 minutes longer than usual.", "Fixed settings of DFT's correction of a hop: it takes up to 10 quasi-Newton steps, which start from the potential's force constants and move no atom over 0.2 Å. They end once the next is predicted to change the energy by under 0.02 eV, or 0.06 after the last that is allowed, and that change is added. A saddle whose first forces reach 0.15 eV/Å (rms) is also tested by a step off it, if any step is left.", "The remaining notes are on the crystal's structure and ground state.", "A real form can lie above another if it is made at high pressure or temperature. DFT can also misrank two forms, as r²SCAN puts rutile above anatase, and hcp Co above bcc."], "values": {"barrier_eV": 0.26, "path_crosses_the_crystal": "in all three directions", "hops_calculated_in_DFT": [{"between": "form B and form B", "atoms_move_by_Å": [2.09, 1.32, 1.32], "saddle_above_the_lowest_form_eV": 0.26}, {"between": "form B and form A", "atoms_move_by_Å": [1.96, 1.33, 1.32], "saddle_above_the_lowest_form_eV": 0.28}, {"between": "form B and form B", "atoms_move_by_Å": [1.61, 1.32, 1.32], "saddle_above_the_lowest_form_eV": 0.28}, {"between": "form B and form B", "atoms_move_by_Å": [2.74, 1.32, 1.32], "saddle_above_the_lowest_form_eV": 0.28}, {"between": "form A and form A", "atoms_move_by_Å": [2.48, 1.31, 1.31], "saddle_above_the_lowest_form_eV": 0.28}, {"between": "form A and form A", "atoms_move_by_Å": [2.92, 1.32, 1.31], "saddle_above_the_lowest_form_eV": 0.28}, {"between": "form B and form A", "atoms_move_by_Å": [2.58, 1.32, 1.31], "saddle_above_the_lowest_form_eV": 0.28}, {"between": "form A and form A", "atoms_move_by_Å": [1.99, 1.31, 1.31], "saddle_above_the_lowest_form_eV": 0.29}], "energy_above_the_lowest_form_eV": {"form B": 0.0, "form A": 0.14}, "neighbours_of_the_atom_that_moves_farthest": {"at_the_limiting_saddle": "3 Pd at 2.47 to 2.81 Å and 2 Ca at 2.80 Å", "nearest_other_atom_there": "Ca at 3.31 Å"}, "size_correction_in_the_barrier_eV": -0.03, "by_the_learned_potential_alone": {"barrier_eV": 0.23, "energies_along_the_limiting_hop_without_size_correction_eV": [0.03, 0.09, 0.18, 0.3, 0.11, 0.08, 0.02], "limiting_hop_bows_by_Å": 0.5}}, "structure": {"cell": {"a": 3.504}, "sites": [["Ca", "1a", 0, 0, 0], ["Pd", "1b", 0.5, 0.5, 0.5]], "relaxed_in": "r²SCAN", "starting_structure": "a calculated one from the Materials Project"}, "ground_state": {"method": "r²SCAN", "program": "dft", "energy_above_hull_meV_per_atom": 11, "magnetic_order": "none"}, "notes_on_the_results": {"notes": ["As the potential relaxes it, without DFT, the interstitial can rest in several forms. Form A is a pair of Ca atoms 2.63 Å apart, in place of one on a site of Ca. Form B, which is 0.13 eV lower, is a pair of Ca atoms 2.65 Å apart, in place of one on a site of Ca.", "For the lowest interstitial, the limiting saddle, the other form and the other saddles, DFT's energy is that of a structure which the potential relaxed and DFT didn't, since DFT's forces on it were already small.", "On the potential's interstitial and saddle, r²SCAN found forces of 0.03 eV/Å (rms), for which the change from relaxing, under 0.02 eV, was only estimated.", "Of 16 candidate hops, the potential has a finished band for 10. The search dropped 3 of the 16 beforehand, for lying over about 5 eV halfway or for sliding to another resting place. With no correction for the cell's size, it has the limiting hop's top at 0.30 eV. The lowest hops that this calculation left to the potential are one from form B to form A, in which the interstitial only turns in place, 2 atoms moving by 0.83 and 0.82 Å, with its top at 0.03 eV; one from form B to form A, in which 3 atoms move together, by 2.75, 1.33 and 1.31 Å, at 0.30 eV. Those with no finished band include one from form A to form A, in which 3 atoms move, by 2.82, 1.31 and 1.31 Å, whose roughly relaxed middle lies at 0.81 eV.", "In the supercell the potential has 0.26 eV for the saddle that limits its own easiest path, and on the same structures, with no atom moved, a second potential, PET-OMat, has 0.27 eV.", "The remaining notes are on the crystal's structure and ground state.", "The crystal lies 11 meV per atom above another structure of this formula, one built by analogy with a form of EuPd, in space group Cmcm."]}, "run_times": {"this_property": ["The learned potential PET-MAD, relaxations and nudged elastic bands for an interstitial's hops, then single points of the smaller cell in PET-OMat (55 atoms, at least 10 paths, minima and saddles relaxed again with 217 atoms): 11 min on 16 vCPUs (AMD EPYC).", "The learned potential PET-MAD, finite-difference Hessian to precondition DFT's steps, 10 runs (55 atoms): 42 to 62 s each on 4 vCPUs (AMD EPYC), summing to 8.3 min.", "r²SCAN single point, 10 runs (55 atoms, 54 k-points): 79 s to 2.9 min each on 16 vCPUs (AMD EPYC), summing to 23 min.", "Together these used 9.7 vCPU-hours."]}}